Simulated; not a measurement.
{"formula": "C8H2Cu2O6", "space_group": "R-3", "property": "electric field gradients and quadrupole couplings", "method": {"name": "r²SCAN+rVV10", "program": "dft", "known_error": "In our tests on 74 crystals, none a known magnet or with a U, 83 quadrupole couplings lay typically 10% from the measured ones, but small ones can be far off, and in four salts with nearly degenerate d orbitals Fe's Mössbauer splittings were mostly 1.6 to 3 times too large."}, "notes": ["The gradients are for atoms at rest. Vzz is the tensor's principal value of largest size. A coupling is the size of eQVzz/h, for the isotope's tabulated quadrupole moment Q (Stone, IAEA, INDC(NDS)-0833, 2021). A site's number counts its element's sites in the structure's order.", "The gradients are those of the magnetic state, whose order, uneven filling of the orbitals or slight distortion can give a site a gradient or an asymmetry that the structure's symmetry forbids. Where it makes a site's atoms differ, the largest is given. An NQR line leaves out the hyperfine field of that order, which would split it.", "Our tests had no ²H. Where water or a CH₃, NH₃ or NH₄ group turns, a measured coupling is an average, and can be far smaller.", "The remaining notes are on the crystal's structure and ground state.", "r²SCAN binds monovalent Cu in oxides too weakly against divalent Cu and the metal, by about 0.1 eV for each Cu atom in our test against measurement. So it makes Cu₂O unstable against CuO and Cu, though the real one is stable.", "Without a U, the gap in r²SCAN+rVV10 of a compound with moments on an open d shell can be several times too narrow.", "r²SCAN+rVV10 can choose the wrong magnetic order, or give one to a crystal that really has none."], "caution": "Some of these results are doubtful; see the notes after them.", "values": {"sites": {"Cu": {"Vzz_1e21_V_per_m2": -8.4, "asymmetry": 0.61, "Vzz_axis": "at 76° to its shortest bond (to O)", "isotope": "63Cu", "quadrupole_coupling_size_MHz": 44.7, "highest_NQR_line_MHz": 23.7}, "H": {"Vzz_1e21_V_per_m2": 2.9, "asymmetry": 0.05, "isotope": "2H", "quadrupole_coupling_size_MHz": 0.201, "highest_NQR_line_MHz": 0.153}, "C1": {"Vzz_1e21_V_per_m2": 1.68, "asymmetry": 0.81}, "C2": {"Vzz_1e21_V_per_m2": 3.49, "asymmetry": 0.54}, "C3": {"Vzz_1e21_V_per_m2": -2.97, "asymmetry": 0.11}, "C4": {"Vzz_1e21_V_per_m2": 2.75, "asymmetry": 0.1}, "O1": {"Vzz_1e21_V_per_m2": 10.8, "asymmetry": 0.89, "isotope": "17O", "quadrupole_coupling_size_MHz": 6.69, "highest_NQR_line_MHz": 1.8}, "O2": {"Vzz_1e21_V_per_m2": -14.3, "asymmetry": 0.81, "isotope": "17O", "quadrupole_coupling_size_MHz": 8.83, "highest_NQR_line_MHz": 2.41}, "O3": {"Vzz_1e21_V_per_m2": 10.2, "asymmetry": 0.84, "isotope": "17O", "quadrupole_coupling_size_MHz": 6.29, "highest_NQR_line_MHz": 1.71}}}, "structure": {"cell": {"a": 25.828, "c": 6.216}, "sites": [["Cu", "18f", 0.0155, 0.2952, 0.1542], ["H", "18f", 0.0374, 0.5308, 0.1309], ["C", "18f", 0.0058, 0.4602, 0.3621], ["C", "18f", 0.0088, 0.4192, 0.2029], ["C", "18f", 0.0151, 0.5577, 0.4249], ["C", "18f", 0.0212, 0.5174, 0.2932], ["O", "18f", 0.0226, 0.6372, 0.7735], ["O", "18f", 0.0269, 0.6102, 0.3403], ["O", "18f", 0.0406, 0.4414, 0.0371]], "relaxed_in": "r²SCAN+rVV10", "starting_structure": "a measured one from the Crystallography Open Database"}, "ground_state": {"method": "r²SCAN+rVV10", "program": "dft", "energy_above_hull_meV_per_atom": 236, "magnetic_order": "antiferromagnetic"}, "notes_on_the_results": {"notes": ["By Löwdin's projections, Cu's d orbitals hold 9.32 electrons, and dxy + dx²−y² − (dxz + dyz)/2 − dz² is −0.55, with z along the axis of Vzz. These counts move charge from anions to cations, so they compare only between sites with like neighbours, and to about 0.03 electron. A positive imbalance makes Vzz more positive, but uneven p orbitals, which aren't counted, often outweigh it.", "Where the asymmetry is near 1, Vzz's sign and axis say little."]}, "run_times": {"this_property": ["r²SCAN+rVV10 single point with electric field gradients (108 atoms, 3×3×3 k-mesh, spin-polarised): 3.0 min on 16 vCPUs (AMD EPYC).", "r²SCAN+rVV10 single point (108 atoms, 3×3×3 k-mesh, spin-polarised): 4.2 min on 16 vCPUs (AMD EPYC).", "Together these used 1.9 vCPU-hours."]}}